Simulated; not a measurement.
{"formula": "MnAs4", "space_group": "C2/m", "property": "altermagnetism and spin splitting", "method": {"name": "r²SCAN", "program": "dft", "known_error": "Its classing of a given order agreed with a second analysis for all 137 antiferromagnets in our tests, so it is as sure as the calculated order and structure."}, "notes": ["These values belong to the calculated collinear order, which may well not be the real one, and another order would have others.", "The remaining notes are on the crystal's structure and ground state.", "r²SCAN can give a metal moments that are too large, or that the real one lacks, and can choose the wrong order."], "values": {"is_altermagnet": false, "largest_spin_moment_within_a_sphere_μB": 3.71}, "structure": {"cell": {"a": 10.882, "b": 3.878, "c": 5.25, "beta": 106.35}, "sites": [["Mn", "2a", 0, 0, 0], ["As", "4i", 0.2292, 0, 0.3358], ["As", "4i", 0.4402, 0, 0.257]], "relaxed_in": "r²SCAN", "starting_structure": "a calculated one from the Alexandria database"}, "ground_state": {"method": "r²SCAN", "program": "dft", "energy_above_hull_meV_per_atom": 76, "magnetic_order": "antiferromagnetic"}, "notes_on_the_results": {"notes": ["In the calculated order, spins are parallel out to 3.88 Å, and opposed in all of the Mn–Mn pairs at 5.25 Å and in all at 5.78 Å. The real crystal's pattern can be another.", "It isn't an altermagnet, since a translation takes one spin's atoms to the other's, which makes the two spins' bands the same at every k-point. None of the orders that were searched is one.", "The remaining notes are on the crystal's structure and ground state.", "The crystal's relaxation began in space group P-1 with 10 atoms in the primitive cell, and ended within 0.03 Å of the higher symmetry of space group C2/m."]}}